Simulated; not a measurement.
{"property": "adsorption energy", "adsorbate": "HF", "adsorbate_name": "hydrogen fluoride", "adsorbate_formula": "HF", "surface": "bare monoclinic HfO₂(-111)", "series": ["Adsorption of the hydrides of C, N, O and F on bare monoclinic HfO₂(-111), changing the element", "Adsorption of the hydrogen halides on bare monoclinic HfO₂(-111), changing the halogen", "Adsorption of fluorinating gases on bare monoclinic HfO₂(-111), changing the gas", "Adsorption of HF on bare oxides, changing the oxide", "Adsorption of HF on bare HfO₂, changing its form and face", "Adsorption of HF on monoclinic HfO₂(-111), changing how the surface is ended"], "definition": "The energy of the slab with one adsorbate, less those of the relaxed clean slab and the free adsorbate, so that a negative one means binding. It has no zero-point, thermal or spin–orbit term.", "method": "Plane-wave PAW DFT, with a dipole correction and Gaussian smearing of 0.01 eV, extrapolated to none. r²SCAN+rVV10 relaxed the slabs at a cutoff of 570 eV with the Γ point. rev-vdW-DF2, RPBE-D3, HSE06-D3 and ωB97M-V are self-consistent single points on those structures, at 510 eV (570 for ωB97M-V). D3 is the dftd3 library's, with zero damping for RPBE and Becke–Johnson damping for HSE06. The free adsorbate is in a box, at Γ. The DFT code's cutoffs are the middle of a smooth edge, and its single points have its search for lower electronic states. The slab's runs have no spin, and that with the adsorbate was tested for a magnetic state.", "slab": "The slab was cut from the bulk crystal, with 3 trilayers, of which the lowest is held. Its back is bare and relaxed. Its cell has 72 O and 36 Hf, and one adsorbate on one side, which is 0.76 per nm².", "search": "The learned potential PET-MAD with D3 and another learned potential proposed poses from 208 starts and 32 further moves. DFT took a few steps in 21 trials, and went on to relax 14. The search was for the whole molecule, and didn't look for its reactions, whose products may lie much lower. Starts were put in contact, so a barrier may lie between the gas and a structure here.", "known_errors": "Against 25 measured energies of small molecules on bare MgO, TiO₂ and ZnO, r²SCAN+rVV10 passed our check. It missed them by 0.12 eV on average (20% of their mean), always binding too strongly, and changes between like cases by 0.08 eV (23%). The other methods' errors in the energies were 9% in rev-vdW-DF2, 17% in RPBE-D3, 24% in HSE06-D3 and 19% in ωB97M-V. None of those adsorbates had F, so this case counts as unchecked. In 76 adsorptions of molecules on silicon and, less often, its oxide and nitride, mostly weak ones, the mean differences from our values corrected to CCSD(T) were 8% (0.05 eV) for r²SCAN+rVV10, 10% for rev-vdW-DF2, 12% for ωB97M-V, 15% for RPBE-D3 and 17% for HSE06-D3. In 70 random cases, two searches that were at least as thorough as this one differed by over 0.05 eV in five (by up to 1.2 eV, or about 50%), and in a sixth only one of them found a minimum with the molecule whole. So a lower structure is missed in a few per cent or more. In 25 cases, 1.3 to 2 times the area moved the energy by 0.02 eV on average (1%), and 0.19 at most. In 27 cases on nine crystalline faces, a slab half as thick again moved it by 0.01 eV on average (1%) and 0.08 at most, but on rutile TiO₂(110) the thickness moved it by up to 0.3 eV (12%).", "adsorption_energy_eV": {"r²SCAN+rVV10": -0.4, "rev-vdW-DF2": -0.26, "RPBE-D3": -0.13, "HSE06-D3": -0.28, "ωB97M-V": -0.29}, "agreement": "The 5 functionals agree on the sign. They span 0.27 eV, or 68% of r²SCAN+rVV10's value.", "lower_product_from_another_start": {"about": "So in r²SCAN+rVV10 the whole adsorbate is at best metastable. The barrier to this wasn't calculated and may be high, and other products may lie lower.", "binding": "It is split into F (bonded to the surface's Hf) and H (bonded to the surface's O). Within the adsorbate 1 F–H bond opened.", "energy_from_the_same_zero_eV": {"r²SCAN+rVV10": -2.23, "rev-vdW-DF2": -1.96, "RPBE-D3": -1.81, "HSE06-D3": -2.11, "ωB97M-V": -2.23}}, "in_r²SCAN+rVV10": {"geometry": {"about": "A bond here is a distance within 0.4 Å of the sum of two covalent radii, or 0.3 Å with H.", "binding": "Its F is bonded to 1 Hf of the surface. It donates 1 hydrogen bond.", "bonds_to_the_surface": {"adsorbate F to surface Hf (which had bonds to 6 O)": {"ang": [2.44], "bond_index_ICOBI": [0.18]}}, "hydrogen_bonds_ang": [{"adsorbate F–H···O": 1.6}], "height_of_its_lowest_F_over_the_outermost_O_ang": 1.44, "its_most_changed_bonds_free_and_adsorbed_ang": {"F–H": [[0.921, 0.975]]}, "largest_move_in_the_slab_but_for_H_ang": {"O": 0.32}, "shortest_distance_to_its_periodic_images_ang": 11.27}, "parts_of_the_energy_eV": {"straining_the_slab": 0.23, "straining_the_adsorbate": 0.08, "joining_the_two_in_those_shapes": -0.71}, "rVV10's_term_within_the_whole_eV": -0.1, "bader_charges_e": {"net_on_the_adsorbate's_atoms": -0.04, "at_its_closest_bonds_before_and_after": {"adsorbate F": [-0.72, -0.76], "surface Hf (which had bonds to 6 O)": [2.69, 2.71]}}, "dipole_of_the_free_adsorbate_debye": 1.79, "shift_of_the_vacuum_level_on_adsorption_eV": 0.2, "vibrations": {"about": "Harmonic and unscaled. The slab is fixed. Modes against the surface are rough, and those under 100 cm⁻¹ aren't listed.", "free_per_cm": [4092], "adsorbed_per_cm": [2993, 1033, 751, 187, 181, 126], "change_of_zero_point_energy_on_adsorption_eV": 0.07}, "structure": {"about": "In Å, from the slab's nearest atom, with z along the outward normal.", "cell_ang": [[11.87, 0.0, 0.0], [-4.945, 11.033, 0.0], [0.0, 0.0, 26.0]], "adsorbate": ["F -1.05 -0.87 2.07", "H -0.42 -0.39 1.50"], "nearest_atoms_of_the_slab": ["O 0.00 0.00 0.00", "Hf -1.37 -1.79 -0.17", "O 0.21 -2.68 0.62", "O -2.48 0.16 0.09", "Hf -1.30 1.72 -0.52", "Hf 1.85 0.47 -0.78", "O 0.71 2.27 -0.61", "O -2.54 -3.60 0.11", "O -0.42 -2.41 -1.83", "O 2.27 -1.52 -1.30"]}}, "orbital_levels_from_the_vacuum_eV": {"about": "A thin slab's edges differ from a thick crystal's, and may be those of either face. An empty level within 1.2 eV of the vacuum is left out.", "r²SCAN+rVV10": {"clean_slab_over_the_whole_zone": {"highest_filled": -6.84, "lowest_empty": -2.36}, "free_adsorbate": {"highest_filled": -10.07}, "clean_slab_on_the_mesh": {"highest_filled": -6.86, "lowest_empty": -2.3}, "with_the_adsorbate_on_the_mesh": {"highest_filled": -7.06, "lowest_empty": -2.52, "shares_of_those_on_the_adsorbate": [0.0, 0.0]}}, "HSE06": {"clean_slab_over_the_whole_zone": {"highest_filled": -7.52, "lowest_empty": -1.91}, "free_adsorbate": {"highest_filled": -11.42}, "with_the_adsorbate_on_the_mesh": {"highest_filled": -7.75, "lowest_empty": -2.08, "shares_of_those_on_the_adsorbate": [0.0, 0.01]}}}, "runs_below": "They are those on the slab with its adsorbate, and any that ran out of memory. The references' had like inputs, and are left out with their warnings. The first steps were stopped after six on purpose, which the DFT code can call a failure.", "run_times": ["relaxations with a learned potential, and not DFT, 2 runs (110 atoms): 5 to 19 s each on one shared H100.", "anneals by molecular dynamics, and relaxations with a learned potential, and not DFT (110 atoms): 23 s on one shared H100.", "search for poses with the learned potential PET-MAD-S 1.6.0 and D3 (110 atoms): 414 s on 16 vCPUs (Intel Xeon).", "r²SCAN+rVV10 first steps from several poses in the DFT code, 6 runs (110 atoms): 168 to 388 s each on 8 vCPUs (AMD EPYC).", "r²SCAN+rVV10 relaxation, 12 runs (110 atoms): 86 to 491 s each on 8 vCPUs (AMD EPYC).", "r²SCAN+rVV10 forces at displaced structures, for vibrations, in the DFT code (110 atoms): 362 s on 8 vCPUs (AMD EPYC).", "r²SCAN+rVV10 single point, 2 runs (110 atoms): 197 to 288 s each on 8 vCPUs (AMD EPYC).", "rev-vdW-DF2 and RPBE single points, 2 runs (110 atoms): 33 to 37 s each on 8 vCPUs (AMD EPYC).", "HSE06 single point (110 atoms): 523 s on 8 vCPUs (AMD EPYC).", "run in the DFT code that needed more memory: 558 s on 8 vCPUs (AMD EPYC).", "ωB97M-V single point (110 atoms): 1,084 s on 16 vCPUs (AMD EPYC).", "HSE06 single point (110 atoms): 19 s on one H100.", "ωB97M-V single point (110 atoms): 38 s on one H200."]}